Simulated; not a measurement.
{"formula": "Al2(PO4)(OH)3", "space_group": "C2/m", "property": "dielectric response", "method": {"name": "r²SCAN perturbation theory, at 0 K", "program": "dft"}, "notes": ["Harmonic stretches of bonds to H lie several per cent above the real ones.", "Any group that turns in the real crystal, and would add to the static permittivity, is held here in one orientation.", "The indices and the reflectance, at normal incidence, hold well below the gap and above the vibrations, and the polarisability is by Clausius and Mossotti's relation. A single permittivity is a mean over directions, and the single index and the reflectance follow from the mean electronic permittivity. The principal indices are listed lowest first, and the birefringence is their spread.", "Tensors have x along a and y in the plane of a and b, and a Born tensor is that of the atom at its site's listed position, with a row for each direction of the field. An element's sites are numbered in the structure's order.", "The listed frequencies are harmonic, at Γ and transverse, with each degenerate set given once. Stability away from Γ wasn't calculated.", "The remaining notes are on the crystal's structure and ground state.", "The gap in r²SCAN is typically 20 to 30% too narrow, by our tests."], "caution": "Some of these results are doubtful; see the notes after them.", "values": {"static_permittivity": 5.58, "electronic_permittivity": 2.47, "ionic_permittivity": 3.11, "refractive_index": 1.57, "principal_refractive_indices": [1.562, 1.568, 1.586], "birefringence": 0.023, "reflectance_below_the_gap": 0.049, "electronic_polarisability_Å3_per_formula_unit": 9.72, "static_permittivity_tensor": [[6.13, 0, 0.4], [0, 5.52, 0], [0.4, 0, 5.09]], "electronic_permittivity_tensor": [[2.46, 0, 0.01], [0, 2.44, 0], [0.01, 0, 2.51]], "born_charges_e": [{"site": "Al1", "mean": 3.07, "tensor": [[3.08, 0, 0.27], [0, 3.23, 0], [0.09, 0, 2.9]]}, {"site": "Al2", "mean": 2.89, "tensor": [[3.12, 0, -0.35], [0, 2.5, 0], [-0.08, 0, 3.07]]}, {"site": "H1", "mean": 0.57, "tensor": [[0.52, 0, 0.3], [0, 0.36, 0], [0.22, 0, 0.82]]}, {"site": "H2", "mean": 0.56, "tensor": [[0.45, 0.08, -0.11], [0.09, 0.56, -0.19], [-0.09, -0.15, 0.66]]}, {"site": "P", "mean": 3.55, "tensor": [[3.61, 0, 0.12], [0, 3.58, 0], [0.06, 0, 3.46]]}, {"site": "O1", "mean": -1.49, "tensor": [[-1.5, 0, -0.2], [0, -1.5, 0], [-0.12, 0, -1.48]]}, {"site": "O2", "mean": -1.75, "tensor": [[-2.6, 0, 0.54], [0, -1.02, 0], [0.5, 0, -1.63]]}, {"site": "O3", "mean": -1.67, "tensor": [[-1.26, 0, -0.28], [0, -1.09, 0], [-0.29, 0, -2.67]]}, {"site": "O4", "mean": -1.7, "tensor": [[-1.39, -0.6, -0.27], [-0.58, -2.13, -0.45], [-0.26, -0.48, -1.59]]}, {"site": "O5", "mean": -1.44, "tensor": [[-1.55, 0.13, 0.17], [0.19, -1.46, 0.22], [0.17, 0.22, -1.31]]}], "infrared_active_frequencies_cm-1": [151, 180, 183, 221, 251, 286, 289, 328, 345, 352, 376, 392, 424, 433, 481, 535, 540, 555, 584, 612, 623, 633, 656, 714, 729, 903, 950, 1002, 1035, 1072, 1103, 1143, 1179, 3585, 3688, 3702], "permittivity_that_each_adds": [0.0, 0.0, 0.02, 0.0, 0.21, 0.11, 0.0, 0.29, 0.03, 0.31, 0.44, 0.12, 0.15, 0.18, 0.08, 0.2, 0.0, 0.04, 0.12, 0.0, 0.05, 0.12, 0.01, 0.04, 0.03, 0.09, 0.08, 0.1, 0.02, 0.1, 0.0, 0.06, 0.06, 0.01, 0.01, 0.01], "other_optical_frequencies_cm-1": [22, 71, 120, 137, 162, 224, 228, 250, 252, 298, 343, 351, 374, 407, 413, 446, 460, 485, 513, 540, 558, 603, 620, 627, 633, 646, 731, 740, 929, 930, 1012, 1023, 1074, 1109, 1133, 1157, 3588, 3691, 3697], "highest_polar_longitudinal_frequency_cm-1": 3730}, "measured": ["Measured: refractive index 1.58 (augelite, at 589 nm, birefringent, single value).", "Measured: refractive index 1.576 (augelite, at 589 nm, single listed value).", "Measured: size of the birefringence 0.014 (augelite, single crystal, at 589 nm).", "Measured: size of the birefringence 0.017 (augelite)."], "structure": {"cell": {"a": 13.173, "b": 8.016, "c": 5.071, "beta": 112.35}, "sites": [["Al", "4g", 0, 0.1989, 0], ["Al", "4i", 0.1868, 0, 0.9735], ["H", "4i", 0.1309, 0, 0.3977], ["H", "8j", 0.1037, 0.2497, 0.6786], ["P", "4i", 0.3508, 0, 0.6226], ["O", "4i", 0.0864, 0, 0.1949], ["O", "4i", 0.2549, 0, 0.7244], ["O", "4i", 0.3028, 0, 0.2943], ["O", "8j", 0.0801, 0.3423, 0.2855], ["O", "8j", 0.105, 0.1813, 0.8367]], "relaxed_in": "r²SCAN", "starting_structure": "a calculated one from the Materials Project"}, "ground_state": {"method": "r²SCAN", "program": "dft", "energy_above_hull_meV_per_atom": 0, "magnetic_order": "none"}, "notes_on_the_results": {"notes": ["Of the 3.11 that the ions add to the mean permittivity, 0.44 comes from the vibration at 376 cm⁻¹ (kinetic energy 67% O and 31% Al), 0.31 from that at 352 cm⁻¹ (72% Al and 26% O) and 0.29 from that at 328 cm⁻¹ (72% O and 23% Al). The lowest vibration that adds 0.1 or more is at 251 cm⁻¹ (58% O and 32% Al), and adds 0.21. The polar vibrations' mean frequency, weighted by what each adds and taken over inverse squares, is 409 cm⁻¹.", "The lowest optical vibration's kinetic energy is 88% O and 11% Al, and the highest one's 94% H.", "The lowest vibration at Γ, at 22 cm⁻¹, is too near zero to tell whether the crystal would distort.", "The structure's symmetry forbids piezoelectricity."], "on_the_method": {"known_error": "In our tests against measurements, in r²SCAN, electronic permittivities of main-group and closed-shell compounds were typically 4% too high (65 crystals), and static ones under 20 were 4% off (85, mostly measured at room temperature), but no tested crystal was molecular or hydrogen-bonded."}}, "run_times": {"this_property": ["r²SCAN DFPT Γ-point phonons, permittivity and Born charges with their ground state (26 atoms, 36 k-points, further k-points of its own for the field's response): 26 s on 16 vCPUs (AMD EPYC)."]}}